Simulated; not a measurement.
{"formula": "Hf4ZrN6", "space_group": "Cmcm", "property": "relaxed structure and formation energy", "method": {"name": "r²SCAN", "program": "dft", "known_error": "On compounds other than oxides and halides in our tests, it missed measured formation enthalpies by 0.06 eV per atom and volumes by 1.6% on average. Its competing phases and elements may have used any of our builds. Put on one zero, their energies agreed within 0.13 meV per atom in nine of ten, but about one magnetic run in fifty ended in another state."}, "notes": ["A learned potential took the relaxation's first steps, and DFT finished it. No distortion of lower symmetry was looked for, except any that an order of spins or orbitals brings, so the crystal may be unstable against one.", "The values with spin–orbit coupling rest on a further run, with no atom moved. All the others leave it out.", "The hull is built from a list of measured and predicted phases of these elements, in the same method. Most of those were relaxed by a learned potential and then loosely by DFT, which in a few left the potential's cell as it was.", "In our tests the cohesive energies of 22 transition metals missed by 0.4 eV per atom on average, and a compound carries its elements' errors in proportion.", "The states at the Fermi level are averaged over about 0.1 eV.", "A label such as Hf1 counts that element's sites, in the structure's order.", "The formation energy is relative to hcp Hf, ω-Zr (lower in r²SCAN than its usual form) and N₂ molecules.", "Our list of phases has no other structure of this formula, so none was compared."], "structure": {"cell": {"a": 3.119, "b": 10.516, "c": 15.991}, "sites": [["Hf", "8f", 0, 0.1032, 0.1384], ["Hf", "8f", 0, 0.366, 0.0463], ["Zr", "4c", 0, 0.8549, 0.25], ["N", "4a", 0, 0, 0], ["N", "4c", 0, 0.2056, 0.25], ["N", "8f", 0, 0.2707, 0.5851], ["N", "8f", 0, 0.4599, 0.1655]], "relaxed_in": "r²SCAN", "before_relaxation": {"source": "a calculated one from the Alexandria database", "space_group": "Cmcm", "cell": {"a": 3.13, "b": 10.553, "c": 16.043}, "sites": [["Hf", "8f", 0, 0.1022, 0.1377], ["Hf", "8f", 0, 0.3655, 0.0459], ["Zr", "4c", 0, 0.8537, 0.25], ["N", "4a", 0, 0, 0], ["N", "4c", 0, 0.2033, 0.25], ["N", "8f", 0, 0.2703, 0.5856], ["N", "8f", 0, 0.4598, 0.1656]]}}, "values": {"formation_energy_eV_per_atom": -1.884, "energy_above_hull_meV_per_atom": 24, "cohesive_energy_eV_per_atom": 7.33, "band_gap_eV": 0.0, "states_at_fermi_level_per_eV_per_atom": 0.23, "unenhanced_sommerfeld_coefficient_mJ_per_K2_per_mol_of_atoms": 0.54, "density_g_per_cm3": 11.26, "volume_Å3_per_atom": 11.92, "magnetic_order": "none", "formation_energy_with_spin_orbit_eV_per_atom": -1.881, "band_gap_with_spin_orbit_eV": 0.0, "states_at_fermi_level_with_spin_orbit_per_eV_per_atom": 0.23, "dimensions_of_bonding": 3, "is_polar": false, "nearest_neighbours_Å": {"Hf–N": 2.08, "Zr–N": 2.21}, "neighbours": {"Hf1": "6 N at 2.08 to 2.47 Å, 8 Hf at 3.12 to 3.57 Å and 3 Zr (1 at 3.16 and 2 at 3.55 Å) [HfN₆ octahedron, uneven bonds, angles 83 to 101°]", "Hf2": "6 N at 2.15 to 2.33 Å, 10 Hf at 3.12 to 3.36 Å and 2 Zr at 3.61 Å [HfN₆ octahedron]", "Zr": "8 N (2 at 2.21, 4 at 2.34 and 2 at 2.95 Å), 2 Zr at 3.12 Å and 10 Hf (2 at 3.16, 4 at 3.55 and 4 at 3.61 Å)", "N1": "6 Hf (4 at 2.23 and 2 at 2.47 Å)", "N2": "2 Hf at 2.08 Å and 2 Zr at 2.21 Å", "N3": "5 Hf (2 at 2.21, 2 at 2.22 and 1 at 2.33 Å) and 1 Zr at 2.95 Å", "N4": "3 Hf (1 at 2.15 and 2 at 2.21 Å) and 2 Zr at 2.34 Å"}, "lowest_mixture_of_other_formulas": [{"formula": "Hf3N4", "space_group": "Pnma", "share_of_atoms": 0.636, "formation_energy_eV_per_atom": -1.873, "structure_is_from": "the Materials Project"}, {"formula": "HfZrN2", "space_group": "P6_3/mmc", "share_of_atoms": 0.364, "formation_energy_eV_per_atom": -1.97, "structure_is_from": "Alexandria"}], "energy_above_that_mixture_meV_per_atom": 24}, "notes_on_the_results": {"notes": ["Through its 6 N, Hf1 shares edges with 7 Hf and 3 Zr, and corners with 4 Hf (Hf–N–Hf 118 to 180°) and 2 Zr. Through its 6 N, Hf2 shares edges with 10 Hf and 2 Zr, and corners with 4 Hf (Hf–N–Hf 173 to 180°) and 1 Zr. Through its 8 N, Zr shares faces with 2 Zr, edges with 10 Hf, and corners with 6 Hf.", "The relaxed crystal is itself among the listed phases, one from Alexandria.", "No lower state came from starting with parallel spins."]}, "run_times": {"relaxation_and_ground_state": ["The learned potential PET-MAD, first guess at the structure, which DFT may not use (22 atoms): 18 s on 4 vCPUs (AMD EPYC).", "r²SCAN single point, 2 runs (22 atoms): 29 s (40 k-points, spin-polarised) and 34 s (160 k-points, light settings) on 4 vCPUs (AMD EPYC).", "r²SCAN single point, 3 runs (22 atoms): from 15 s (160 k-points, spin-polarised, light settings) to 21 s (384 k-points) on 16 vCPUs (AMD EPYC), summing to 56 s.", "r²SCAN relaxation (22 atoms, 160 k-points, 6 steps): 28 s on 16 vCPUs (AMD EPYC).", "r²SCAN single point with band energies (22 atoms, 216 k-points, bands at 188 k-points): 30 s on 16 vCPUs (AMD EPYC).", "r²SCAN single point with density of states (22 atoms, 96 k-points, 768-point k-mesh for the density of states): 23 s on 16 vCPUs (AMD EPYC).", "r²SCAN+SOC single point with density of states (22 atoms, 96 k-points, 768-point k-mesh for the density of states): 98 s on 16 vCPUs (AMD EPYC).", "Together these used 68 vCPU-minutes."]}}